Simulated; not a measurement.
{"material": "amorphous SiO₂/largely crystalline HfO₂ with an oxide layer of 50% Al and 50% Na", "family": "dipole layers between amorphous silica and largely crystalline hafnia", "design": {"dopant": "Na", "codopant": "Al", "share": 50}, "added_cations_1e14_per_cm2": {"Al": 3.63, "Na": 3.63}, "method": "Learned potentials made this structure. NEP89 quenched the two films, and PET-MAD relaxed them, and then, with every mass set to 25 u, melted the middle of the stack at 5000 K, held it at 3200 K for 4.5 ps, cooled it to 1400 K in 9 ps and then to 100 K, and relaxed it. r²SCAN at 500 eV (PAW, Γ point, dipole correction) then relaxed it for up to 12 steps, towards 0.12 eV/Å. Atoms tagged 0 stayed where the potentials put them, and those tagged 2 moved as one body. The undoped stacks' and crystalline oxides' values were calculated beforehand in the DFT code, with the same PAW files. A threshold shift is the vacuum step of a blank, which is the same stack with a layer of HfO₂, less this stack's.", "check_against_measurements": "This method missed its check: for six elements, differences between mean shifts were 0.32 V off, where 0.25 was allowed and predicting no change gives 0.44. That supports a large change's direction, and not its size. The other quantities are unchecked. Measured with Al alone, in other stacks: +40 mV for each 10¹⁴/cm² (Suarez-Segovia et al., IEEE Electron Device Letters), and +0.12 V for 0.56 nm of its oxide (Zheng et al., IEEE Transactions on Electron Devices, 2022). No measured shift was compared for Na.", "limits": "There is no silicon channel, gate metal or fixed charge, and the layer was put at the interface by hand. The potentials have no explicit long-range electrostatics. PET-MAD's energies favour large dipoles more than r²SCAN's do, so it probably exaggerates differences between layers. The slab's free faces can set its gap. The melt's height is fixed by an assumed volume for each oxide, which the added thickness mostly repeats.", "note": "This is one small glass. Its step scatters from glass to glass by 0.6 to 1.2 V, depending on the layer, so only the mean of many is a prediction. A state's shares are as the DFT code divides it among the atoms, and another division would give other shares.", "zero_of_the_shifts": "The blank only adds HfO₂ to HfO₂, which should shift nothing, yet its vacuum step lies 0.26 ± 0.05 V from that of the stack with no layer, for an unknown cause. So the zero of these shifts is unsure by about that much, and those from the blank were mostly more negative than the measured ones.", "threshold_shift_of_all_cells_V": {"mean": -0.811, "standard_error": 0.077, "cells": 125, "mean_from_the_stack_with_no_layer": -0.545}, "r2SCAN": {"vacuum_step_hafnia_less_silica_eV": -0.219, "slab_gap_eV": 4.028, "highest_filled_state_shares": {"O": 0.94, "Si": 0.0, "Hf": 0.05, "Al": 0.0, "Na": 0.0}, "lowest_empty_state_shares": {"O": 0.65, "Si": 0.25, "Hf": 0.04, "Al": 0.01, "Na": 0.05}, "threshold_shift_V": -0.926, "largest_force_left_eV_per_angstrom": 0.113, "dopants": {"Al": {"effective_coordination_number": 4.19, "oxygen_bond_angstrom": 1.784, "share_of_its_oxygens_on_Si": 0.33, "share_of_its_oxygens_on_Hf": 0.6}, "Na": {"effective_coordination_number": 4.21, "oxygen_bond_angstrom": 2.401, "share_of_its_oxygens_on_Si": 0.5, "share_of_its_oxygens_on_Hf": 0.5}}, "Si_O_Si_bridges": 44, "oxygens_on_one_Si": 8, "O_O_bonds": 0}, "structure_from_the_learned_potentials": {"cell_angstrom": [10.5, 10.5, 28.0], "elements": "O O O O O O O O O Si O O Si Si O Si Si Si O O O O O O O Si O O O O O Si O O O O O O O O O O Si Si Si O Si O O O Si O O O Si Si O O Si Si Si O Si O Si Si O O Si O Si Si O Hf O O Hf Hf Hf O O Hf Hf O O O O Hf O O O O Hf Hf Hf Hf Hf O O O O Hf Hf O O O Hf O Hf O O O Hf Hf O O Hf O O Hf O Hf O O O Hf Hf O O O O O O Hf O O O O O O O O O O O Al Na O Al O Al O O O Al Na O Na Na O", "tags": "0110111011010100010100100010011100100001110011011111110100010000010011112111221212211112112211111122211222221222112122222212122111112212221211111111111111111111", "positions_angstrom": [[2.528, 2.356, 7.657], [2.638, 9.162, 10.266], [8.834, 10.231, 10.672], [9.384, 2.866, 5.384], [3.767, 1.799, 14.007], [0.533, 4.339, 11.462], [6.93, 4.596, 15.413], [5.701, 1.542, 8.042], [4.281, 1.068, 10.046], [1.6, 7.979, 9.765], [9.777, 0.232, 5.654], [1.418, 6.635, 10.721], [1.121, 2.605, 8.431], [9.843, 1.857, 13.231], [4.651, 5.591, 5.114], [5.046, 5.304, 8.268], [5.757, 1.38, 6.429], [9.08, 9.085, 9.551], [10.267, 6.33, 7.47], [0.769, 1.914, 12.433], [6.161, 8.542, 7.772], [0.676, 4.146, 8.274], [7.892, 8.526, 12.372], [8.3, 8.687, 6.102], [2.06, 7.514, 8.255], [2.782, 2.344, 6.038], [3.849, 10.234, 12.264], [6.246, 7.569, 5.329], [6.214, 5.723, 7.237], [2.187, 7.402, 14.162], [0.064, 8.507, 9.963], [10.476, 5.773, 11.04], [2.756, 3.814, 5.35], [6.211, 10.37, 5.955], [6.596, 2.277, 10.506], [10.495, 1.789, 7.589], [9.468, 9.701, 8.108], [2.093, 6.323, 5.945], [4.251, 1.66, 5.816], [5.287, 9.062, 10.239], [1.242, 2.224, 9.972], [7.766, 8.078, 9.612], [6.706, 8.83, 6.275], [8.045, 3.649, 5.97], [4.054, 10.06, 10.673], [6.354, 2.988, 13.108], [3.29, 5.213, 5.933], [9.599, 6.517, 12.181], [9.437, 0.216, 13.183], [5.264, 6.59, 9.33], [3.416, 0.231, 13.797], [5.162, 3.872, 9.142], [6.973, 0.532, 12.41], [7.025, 5.931, 12.804], [1.117, 7.121, 6.984], [7.135, 2.135, 12.028], [1.428, 1.684, 5.389], [7.371, 4.934, 5.142], [9.78, 4.975, 8.236], [1.44, 2.998, 11.413], [6.162, 5.963, 5.631], [6.855, 2.518, 5.994], [9.676, 9.382, 6.538], [8.59, 4.231, 7.41], [10.389, 1.69, 5.958], [6.127, 8.024, 9.285], [3.717, 4.89, 7.463], [0.492, 8.458, 6.292], [8.265, 10.077, 12.21], [9.491, 5.496, 9.749], [5.356, 2.242, 9.457], [8.206, 7.009, 12.947], [3.565, 8.998, 22.886], [3.57, 4.124, 17.539], [3.291, 2.534, 18.653], [0.183, 2.39, 18.012], [1.816, 2.597, 22.455], [1.817, 7.846, 22.453], [10.099, 3.584, 16.423], [7.068, 6.557, 22.822], [3.649, 0.182, 19.245], [3.565, 5.182, 21.355], [5.316, 7.845, 22.454], [1.844, 10.31, 14.022], [0.094, 7.984, 18.609], [10.298, 5.705, 15.553], [7.042, 5.651, 19.132], [0.07, 10.432, 21.355], [3.459, 7.908, 19.141], [1.999, 4.311, 13.908], [0.064, 3.747, 22.879], [5.315, 9.312, 21.066], [1.882, 1.052, 18.732], [5.279, 1.454, 18.621], [5.047, 6.786, 18.795], [2.194, 8.915, 15.481], [6.937, 4.127, 17.36], [5.887, 0.405, 16.993], [0.067, 6.558, 22.822], [3.568, 1.307, 22.828], [1.817, 4.061, 21.064], [7.121, 9.509, 17.521], [1.726, 5.739, 15.164], [8.819, 9.316, 21.062], [1.818, 1.335, 20.874], [8.82, 6.587, 20.868], [8.816, 2.595, 22.448], [0.067, 8.999, 22.88], [8.839, 1.526, 18.587], [7.064, 3.746, 22.875], [5.313, 1.333, 20.868], [7.068, 1.306, 22.819], [9.014, 6.436, 18.755], [1.823, 6.916, 18.777], [5.316, 6.584, 20.87], [1.659, 10.18, 17.229], [5.315, 2.596, 22.449], [8.816, 4.064, 21.061], [8.822, 1.336, 20.866], [0.066, 5.181, 21.353], [1.819, 6.583, 20.87], [7.067, 10.43, 21.353], [0.053, 0.138, 19.244], [3.566, 3.748, 22.881], [1.809, 4.167, 16.611], [7.065, 5.181, 21.353], [3.566, 10.43, 21.359], [5.809, 8.077, 17.567], [7.011, 2.603, 18.934], [5.144, 5.435, 17.279], [5.188, 2.92, 17.102], [2.367, 6.935, 16.79], [1.819, 9.31, 21.062], [8.818, 7.848, 22.45], [7.08, 10.489, 19.233], [3.566, 6.556, 22.825], [0.067, 1.306, 22.825], [5.314, 4.062, 21.059], [3.391, 5.321, 19.164], [7.067, 8.997, 22.879], [8.369, 2.565, 16.862], [0.223, 5.5, 19.258], [0.15, 8.583, 15.948], [8.407, 7.649, 17.198], [4.549, 4.776, 13.779], [3.445, 3.446, 13.404], [0.936, 10.092, 11.998], [2.986, 3.273, 11.688], [0.008, 9.478, 17.596], [8.892, 4.888, 17.493], [9.466, 7.292, 15.786], [8.97, 10.394, 17.309], [8.342, 7.351, 14.507], [9.956, 2.576, 14.656], [6.294, 4.615, 13.773], [3.247, 6.155, 12.355], [4.034, 9.75, 14.95], [6.141, 6.848, 15.609], [5.835, 1.733, 15.148], [8.722, 2.491, 12.204]]}, "structure_after_r2SCAN": {"cell_angstrom": [10.5, 10.5, 28.0], "elements": "O O O O O O O O O Si O O Si Si O Si Si Si O O O O O O O Si O O O O O Si O O O O O O O O O O Si Si Si O Si O O O Si O O O Si Si O O Si Si Si O Si O Si Si O O Si O Si Si O Hf O O Hf Hf Hf O O Hf Hf O O O O Hf O O O O Hf Hf Hf Hf Hf O O O O Hf Hf O O O Hf O Hf O O O Hf Hf O O Hf O O Hf O Hf O O O Hf Hf O O O O O O Hf O O O O O O O O O O O Al Na O Al O Al O O O Al Na O Na Na O", "tags": "0110111011010100010100100010011100100001110011011111110100010000010011112111221212211112112211111122211222221222112122222212122111112212221211111111111111111111", "positions_angstrom": [[2.528, 2.356, 7.657], [2.646, 9.115, 10.256], [8.824, 10.157, 10.649], [9.384, 2.866, 5.384], [3.791, 1.657, 14.017], [0.597, 4.248, 11.435], [7.069, 4.375, 15.351], [5.701, 1.542, 8.042], [4.267, 1.022, 10.01], [1.608, 7.931, 9.772], [9.777, 0.232, 5.654], [1.445, 6.566, 10.69], [1.121, 2.605, 8.431], [9.882, 1.696, 13.17], [4.651, 5.591, 5.114], [5.046, 5.304, 8.268], [5.757, 1.38, 6.429], [9.091, 9.03, 9.529], [10.267, 6.33, 7.47], [0.804, 1.767, 12.367], [6.161, 8.542, 7.772], [0.676, 4.146, 8.274], [7.926, 8.38, 12.315], [8.3, 8.687, 6.102], [2.06, 7.514, 8.255], [2.782, 2.344, 6.038], [3.869, 10.176, 12.233], [6.246, 7.569, 5.329], [6.214, 5.723, 7.237], [2.267, 7.195, 14.063], [0.066, 8.439, 9.945], [10.529, 5.684, 11.032], [2.756, 3.814, 5.35], [6.211, 10.37, 5.955], [6.599, 2.192, 10.485], [10.495, 1.789, 7.589], [9.468, 9.701, 8.108], [2.093, 6.323, 5.945], [4.251, 1.66, 5.816], [5.312, 9.041, 10.226], [1.262, 2.174, 9.946], [7.786, 8.011, 9.563], [6.706, 8.83, 6.275], [8.045, 3.649, 5.97], [4.061, 10.02, 10.651], [6.371, 2.816, 13.077], [3.29, 5.213, 5.933], [9.67, 6.415, 12.188], [9.463, 0.061, 13.147], [5.264, 6.58, 9.326], [3.441, 0.091, 13.787], [5.169, 3.86, 9.14], [6.983, 0.387, 12.376], [7.098, 5.765, 12.771], [1.117, 7.121, 6.984], [7.158, 1.986, 11.992], [1.428, 1.684, 5.389], [7.371, 4.934, 5.142], [9.78, 4.975, 8.236], [1.492, 2.893, 11.406], [6.162, 5.963, 5.631], [6.855, 2.518, 5.994], [9.676, 9.382, 6.538], [8.59, 4.231, 7.41], [10.389, 1.69, 5.958], [6.143, 8.004, 9.278], [3.717, 4.89, 7.463], [0.492, 8.458, 6.292], [8.279, 9.938, 12.184], [9.506, 5.453, 9.76], [5.341, 2.218, 9.461], [8.25, 6.871, 12.916], [3.691, 8.67, 22.787], [3.69, 3.831, 17.417], [3.404, 2.236, 18.513], [0.313, 2.098, 17.935], [1.942, 2.27, 22.356], [1.943, 7.519, 22.354], [10.218, 3.329, 16.388], [7.194, 6.23, 22.723], [3.774, -0.111, 19.139], [3.691, 4.855, 21.256], [5.442, 7.518, 22.355], [1.884, 10.143, 14.017], [0.225, 7.686, 18.506], [10.366, 5.494, 15.465], [7.16, 5.338, 19.031], [0.196, 10.105, 21.256], [3.578, 7.588, 19.076], [2.068, 4.146, 13.811], [0.19, 3.42, 22.78], [5.441, 8.985, 20.967], [2.005, 0.764, 18.65], [5.393, 1.153, 18.52], [5.163, 6.479, 18.714], [2.303, 8.682, 15.423], [7.054, 3.845, 17.298], [6.008, 0.118, 16.886], [0.193, 6.231, 22.723], [3.694, 0.98, 22.729], [1.943, 3.734, 20.965], [7.245, 9.233, 17.412], [1.79, 5.547, 15.094], [8.945, 8.989, 20.963], [1.945, 1.008, 20.775], [8.946, 6.26, 20.768], [8.942, 2.268, 22.349], [0.193, 8.672, 22.78], [8.96, 1.223, 18.502], [7.19, 3.419, 22.776], [5.439, 1.006, 20.769], [7.194, 0.979, 22.72], [9.144, 6.149, 18.673], [1.945, 6.612, 18.691], [5.442, 6.257, 20.771], [1.779, 9.894, 17.148], [5.441, 2.269, 22.35], [8.942, 3.737, 20.961], [8.948, 1.009, 20.767], [0.192, 4.854, 21.254], [1.945, 6.256, 20.771], [7.193, 10.102, 21.254], [0.172, -0.176, 19.138], [3.692, 3.422, 22.782], [1.909, 3.952, 16.52], [7.192, 4.854, 21.254], [3.692, 10.104, 21.26], [5.949, 7.794, 17.533], [7.128, 2.299, 18.851], [5.248, 5.154, 17.173], [5.326, 2.636, 17.012], [2.496, 6.734, 16.688], [1.945, 8.983, 20.963], [8.944, 7.521, 22.351], [7.209, 10.171, 19.131], [3.692, 6.229, 22.726], [0.193, 0.98, 22.726], [5.44, 3.735, 20.96], [3.512, 5.002, 19.053], [7.193, 8.67, 22.78], [8.5, 2.288, 16.793], [0.353, 5.194, 19.149], [0.255, 8.333, 15.862], [8.521, 7.37, 17.136], [4.633, 4.621, 13.761], [3.531, 3.294, 13.368], [0.971, 9.928, 12.025], [3.056, 3.12, 11.65], [0.129, 9.201, 17.522], [9.014, 4.61, 17.419], [9.55, 7.07, 15.709], [9.096, 10.111, 17.206], [8.387, 7.228, 14.469], [10.038, 2.397, 14.587], [6.377, 4.439, 13.746], [3.341, 6.017, 12.348], [4.11, 9.567, 14.864], [6.255, 6.597, 15.591], [5.912, 1.473, 15.068], [8.748, 2.33, 12.154]]}, "run_times": ["melt and quench of 2 cells with the learned potential PET-MAD, 64 runs (160 atoms): 2,497 to 6,176 s each on 4 vCPUs (AMD EPYC, Intel Xeon).", "r²SCAN relaxation, 125 runs (160 atoms): 102 to 936 s each on 16 vCPUs (AMD EPYC, Intel Xeon).", "HSE06 single point, 4 runs (160 atoms): 386 to 855 s each on 16 vCPUs (AMD EPYC, Intel Xeon)."]}